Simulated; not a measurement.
{"formula": "HgInZrI6", "space_group": "P312", "property": "altermagnetism and spin splitting", "method": {"name": "r²SCAN+rVV10", "program": "dft", "known_error": "Its classing of a given order agreed with a second analysis for all 137 antiferromagnets in our tests, so it is as sure as the calculated order and structure."}, "notes": ["These values belong to the calculated collinear order, which may well not be the real one, and another order would have others.", "The values leave out spin–orbit coupling.", "The remaining notes are on the crystal's structure and ground state.", "r²SCAN+rVV10 can choose the wrong magnetic order, or give one to a crystal that really has none."], "caution": "The crystal's structure or ground state is in some doubt; see the notes after the results.", "structure": {"cell": {"a": 7.534, "c": 8.065}, "sites": [["Hg", "1a", 0, 0, 0], ["In", "1d", "1/3", "2/3", 0.5], ["Zr", "1f", "2/3", "1/3", 0.5], ["I", "6l", 0.3669, 0.0148, 0.7099]], "relaxed_in": "r²SCAN+rVV10", "starting_structure": "a calculated one from the Alexandria database"}, "values": {"is_altermagnet": false, "largest_spin_moment_within_a_sphere_μB": 0.24}, "ground_state": {"method": "r²SCAN+rVV10", "program": "dft", "energy_above_hull_meV_per_atom": 105, "magnetic_order": "antiferromagnetic", "kind_of_order_is_decided_in_this_method": false}, "notes_on_the_results": {"notes": ["In the calculated order, spins are parallel out to 7.53 Å, and opposed in all of the Zr–Zr pairs at 8.06 Å and in all at 11.04 Å. The real crystal's pattern can be another.", "It isn't an altermagnet, since a translation takes one spin's atoms to the other's, which makes the two spins' bands the same at every k-point. None of the orders that were searched is one.", "The remaining notes are on the crystal's structure and ground state.", "The crystal's strongest bonds, judged by their lengths, formed layers before its relaxation, and now form a three-dimensional network.", "The magnetic order is undecided, since the lowest states are too close to rank with confidence.", "The gap depends on the order: in r²SCAN+rVV10 and on the same k-points, another state, with a net moment of 1.0 μB per formula unit, has no gap.", "The ground state's band edges weren't searched for again with spin–orbit coupling, so its gap with that may be too wide.", "In r²SCAN+rVV10, a gap as narrow as this crystal's is often half the real one, or less."]}}